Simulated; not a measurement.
{"formula": "FrTaF6", "space_group": "R-3", "property": "relaxed structure and formation energy", "method": {"name": "r²SCAN", "program": "dft", "known_error": "On oxides and halides in our tests, it missed measured formation enthalpies by 0.07 eV per atom and volumes by 1% on average."}, "notes": ["The values with spin–orbit coupling rest on a further run, with no atom moved. All the others leave it out.", "The hull is built from a list of measured and predicted phases of these elements, in the same method. Most of those were relaxed by a learned potential and then loosely by DFT, which in a few left the potential's cell as it was.", "The formation energy is relative to bcc Fr (a calculated form, as the solid has never been made), bcc Ta and F₂ molecules.", "Our list of phases has no other structure of this formula, so none was compared.", "Nearly all the compounds of Fr from which the hull is built are copies of like elements' compounds, so a missing competing phase is likelier than usual.", "Francium has no stable isotope, so this crystal is radioactive.", "The gap of a halide in r²SCAN is typically 25 to 35% too narrow, by our tests.", "With spin–orbit coupling a gap in r²SCAN is usually too narrow, so it needn't be nearer the real one than the gap without."], "values": {"formation_energy_eV_per_atom": -3.516, "energy_above_hull_meV_per_atom": 0, "band_gap_eV": 7.15, "gap_is_direct": false, "least_direct_gap_eV": 7.2, "density_g_per_cm3": 5.63, "volume_Å3_per_atom": 19.08, "magnetic_order": "none", "formation_energy_with_spin_orbit_eV_per_atom": -3.513, "band_gap_with_spin_orbit_eV": 6.65, "least_direct_gap_with_spin_orbit_eV": 6.71, "dimensions_of_bonding": 3, "is_polar": false, "nearest_neighbours_Å": {"Ta–F": 1.91, "Fr–F": 3.19}, "neighbours": {"Fr": "12 F (6 at 3.19 and 6 at 3.40 Å) [distorted FrF₁₂ cuboctahedron]", "Ta": "6 F at 1.91 Å [TaF₆ octahedron]", "F": "1 Ta at 1.91 Å and 2 Fr at 3.19 and 3.40 Å"}, "lowest_mixture_of_other_formulas": [{"formula": "Fr2TaF7", "space_group": "C2/c", "share_of_atoms": 0.625, "formation_energy_eV_per_atom": -3.411, "structure_is_by_analogy": true}, {"formula": "TaF5", "space_group": "C2/m", "share_of_atoms": 0.375, "formation_energy_eV_per_atom": -3.468, "structure_is_from": "the Materials Project"}], "energy_above_that_mixture_meV_per_atom": -83}, "structure": {"cell": {"a": 7.99, "c": 8.283}, "sites": [["Fr", "3a", 0, 0, 0], ["Ta", "3b", 0, 0, 0.5], ["F", "18f", 0.0471, 0.2127, 0.635]], "relaxed_in": "r²SCAN", "before_relaxation": {"source": "a guess, made by putting other elements into another crystal's structure, with its cell estimated from like compounds, by learned potentials and a fit to DFT's volumes", "space_group": "R-3", "cell": {"a": 8.026, "c": 8.233}, "sites": [["Fr", "3a", 0, 0, 0], ["Ta", "3b", 0, 0, 0.5], ["F", "18f", 0.0751, 0.2203, 0.6382]]}}, "notes_on_the_results": {"notes": ["DFT reaches this structure both by itself and after a learned potential has taken the relaxation's first steps. No distortion of lower symmetry was looked for, except any that an order of spins or orbitals brings, so the crystal may be unstable against one.", "The relaxed crystal is itself among the listed phases, one built by analogy with a form of CsNbF₆.", "No moments survive from a start with parallel spins.", "The band gap is indirect, from a point near k = (0.41, −0.37, 0.22) to the zone-boundary point k = (0.5, 0.5, 0). The least direct gap lies at a point near k = (0.7, −0.41, 0.09). Here k is in the reciprocal axes of the conventional cell."]}, "run_times": {"relaxation_and_ground_state": ["The learned potential PET-MAD, first guess at the structure, which DFT may not use (8 atoms): 17 s on 4 vCPUs (AMD EPYC).", "r²SCAN single point, 4 runs (8 atoms): from 3 s (54 k-points) to 30 s (81 k-points, spin-polarised) on 4 vCPUs, summing to 52 s.", "r²SCAN relaxation, 2 runs (8 atoms): 32 s (81 k-points, 6 steps) and 46 s (54 k-points, 8 steps) on 4 vCPUs (Intel Xeon).", "r²SCAN single point with band energies, 3 runs (8 atoms, 81 k-points): from 6 s (bands at 15 k-points) to 18 s (bands at 77 k-points) on 4 vCPUs, summing to 32 s.", "r²SCAN+SOC single point with band energies (8 atoms, 54 k-points, bands at 11 k-points): 38 s on 4 vCPUs (Intel Xeon).", "r²SCAN+SOC single point with band energies (8 atoms, 54 k-points, with a search for the band edges over many further k-points): 45 s on 16 vCPUs (AMD EPYC).", "Together these used 26 vCPU-minutes."]}}